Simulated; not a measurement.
{"formula": "Ca3Pd7Sb4", "space_group": "C2/m", "property": "plasma frequency and Fermi velocity", "method": {"name": "r²SCAN", "program": "The DFT code and BoltzTraP2 26.3.1", "known_error": "In our tests on 28 metals, its plasma frequencies missed the measured ones by 13% in the median and were mostly too high, most of all in the magnets Fe and FeSn, at 1.7 and 2.6 times the measured."}, "notes": ["BoltzTraP2 interpolated the bands from 1566 irreducible k-points. The sums over the Fermi surface are at 300 K, without spin–orbit coupling. The plasma frequency is Drude's, unscreened. All electrons are taken to have one mean free path λ, which isn't calculated. Correlations that make electrons heavier are left out."], "structure": {"cell": {"a": 16.534, "b": 4.385, "c": 9.644, "beta": 124.76}, "sites": [["Ca", "2a", 0, 0, 0], ["Ca", "4i", 0.3359, 0, 0.3266], ["Pd", "2c", 0, 0, 0.5], ["Pd", "4i", 0.1329, 0, 0.869], ["Pd", "4i", 0.3009, 0, 0.6424], ["Pd", "4i", 0.4971, 0, 0.2514], ["Sb", "4i", 0.1112, 0, 0.3873], ["Sb", "4i", 0.3207, 0, 0.9446]], "relaxed_in": "r²SCAN", "starting_structure": "a calculated one from the Alexandria database"}, "values": {"plasma_frequency_eV": 3.0, "rms_fermi_velocity_1e5_m_per_s": 4.24, "resistivity_times_mean_free_path_1e-16_ohm_m2": 26.5, "lowest_plasma_frequency_eV": 1.95, "highest_plasma_frequency_eV": 3.92, "resistivity_times_mean_free_path_along_best_axis_1e-16_ohm_m2": 15.3, "resistivity_times_mean_free_path_along_worst_axis_1e-16_ohm_m2": 54.7}, "ground_state": {"method": "r²SCAN", "program": "dft", "energy_above_hull_meV_per_atom": 15, "magnetic_order": "none"}, "notes_on_the_results": {"notes": ["The plasma frequency is 3.92 eV along b, 2.81 at 18° from the normal to the bc plane and 1.95 at 18° from c, with a root mean square of 3.00. On their own k-mesh, these sums have 0.39 states per eV and atom at the Fermi level.", "The resistivity times λ is 15.3 × 10⁻¹⁶ Ω m² along b, 34.1 at 11° from the normal to the bc plane and 54.7 at 11° from c, with a harmonic mean of 26.5."]}, "run_times": {"this_property": ["r²SCAN single point with band energies, 8 runs (14 atoms, 160 k-points): from 18 s (bands at 85 k-points) to 64 s (bands at 320 k-points) on 16 vCPUs (AMD EPYC), summing to 5.8 min.", "BoltzTraP2, band interpolation and Boltzmann transport, 4 runs (14 atoms, 7 bands): from 3 s (85 irreducible k-points) to 10 s (1,566 irreducible k-points) on 4 vCPUs (Intel Xeon), summing to 20 s.", "Together these used 95 vCPU-minutes."]}}